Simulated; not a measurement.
{"kind": "a ferroelectric domain wall's energy and its barrier to moving", "material": "Hf₀.₅Zr₀.₅O₂ (ordered, in planes that alternate along c)", "phase": "the polar orthorhombic phase (Pca2₁), with its long axis a, its polar and spacer layers of oxygen stacked along b, and its polar axis c. Its non-polar parent is taken as the cubic fluorite", "condition": "a bulk crystal strained across its polar axis, by −3% in both directions, with c relaxed, as in a film", "wall": "180° wall on (010), with the tetragonal pattern reversed and the polar layers shifted by half a cell", "domains": "B is A under the operation (−a,−b,−c) about a cation's site of the cubic fluorite. The tetragonal pattern is the oxygen columns' alternating shift along a.", "route": "As the wall moves, each oxygen stays within its own tetrahedron of cations.", "method": "Plane-wave PAW DFT at 0 K, with no applied field and no zero-point energy, in our DFT code, whose builds are named with the runs below. The main method is r²SCAN+rVV10, on whose forces the structures were relaxed. The periodic cell has 132 sites and two walls, and is 54 Å long. Its first two vectors are the single domain's, and its third was free, under that domain's own stress, so that the energies are enthalpies. The two domains were joined at a plane and relaxed. After a first, narrower search, the learned potential PET-MAD relaxed 180 shaken or shifted copies of one wall, in 2 rounds that each began from the lowest form so far. DFT relaxed 4 forms, that of the first search included, each with the second wall made an image of the first, and the wall's energy is half of the cell's excess. A form was barred if it changed the middle of a domain, moved the wall, left over 11.5 Å with no polar row, had a monoclinic layer or reversed the polarisation more than once. The step is a climbing elastic band of 15 images, on which one wall moves by 4.89 Å to its next like place, everywhere at once. DFT began from 2 bands that other functionals had found for this wall, here or in a like crystal, with steps that PET-MAD proposed. For those starts and steps, a rough term for long-range electric fields was added to the potential. r²SCAN and PBEsol each relaxed the main method's form again, on its own relaxed crystal's lattice, and its band too if that form lasted. The values in LDA and HSE06 are single points on the main method's structures, stretched to each one's own lattice, which tend to agree better than separate relaxations would. Our DFT code's energies are on a 4×4×1 k-mesh through Γ, where the relaxations had it shifted, at a cutoff of 540 eV (510 in HSE06). Its search for lower electronic states was on for each of those points, which were closed shells, without spin. A real wall moves far more easily, by small nuclei and with the help of heat.", "numerical_checks": "In a few early wurtzites and PbTiO₃, VASP's wall energies and barriers on the same structures lay within 3% of these. In 19 walls a search three times as wide changed no energy by over 0.1%, and lowered no barrier by over 3.4 mJ/m² (7%). In short cells of 17 wurtzites and PbTiO₃ the RPA's wall energies lay 3 to 14% over r²SCAN's, and its barriers within 9%. In AgI, CuI and CuBr its energies were 25 to 290% higher, and its barriers up to 41%. In nine fluorites its energies lay within 3%, but for the Pbca wall's, which were about 10 mJ/m² (35 to 71%) lower, and its barriers were up to 54% higher. In longer cells GaN's values moved by under 1%, and the energy and barrier of PbTiO₃'s 90° wall by 1.5 and 11%.", "series": ["The 180° wall on (010), with the tetragonal pattern reversed and the polar layers shifted by half a cell, moving so that each oxygen stays within its own tetrahedron of cations, in bulk Hf₀.₅Zr₀.₅O₂ (ordered, in planes that alternate along c) that is strained across its polar axis, changing the biaxial strain"], "lab_check": "No measured wall energy, barrier or binding energy was found for HfO₂ or ZrO₂, so these values are unchecked. Of the first twelve 180° walls calculated in Hf₀.₅Zr₀.₅O₂, the main method's lowest is the one that is locally Pbca, which is the one that has been imaged (PMC8814215). That is a weak test, since earlier calculations agree. A preprint's line scans find more La at two of HfO₂'s walls than in the domains (arXiv:2603.15041), and our mark, set beforehand, was that La paired with a vacancy binds by over 0.05 eV at more than half of the walls. It does so at four of the six that were calculated, one of them by only 0.07 eV, and the other two give no binding, since the vacancy hops. That too is weak, as it tests only a sign, and our rule for telling a hop was settled after those runs.", "doubts": ["A step of this wall has several routes, often within about a tenth of each other, which the methods rank differently. All follow the main method's here, so another's own barrier can be lower, the LDA's perhaps by a third.", "Some of these results are doubtful; see the notes after them."], "wall_energy_mJ_per_m2": {"r²SCAN+rVV10": 231.7, "r²SCAN": 234.2, "PBEsol": 200.9, "LDA": 176.0, "HSE06": 222.1}, "barrier_to_one_step_mJ_per_m2": {"r²SCAN+rVV10": 361.7, "r²SCAN": 354.6, "PBEsol": 332.2, "LDA": 320.1, "HSE06": 321.9}, "agreement": "The methods agree on the sign of the wall's energy, and span 25% of the largest value. The methods agree on the sign of the barrier, and span 12% of the largest value.", "frame": "The wall lies in the xy plane, with the domain A above it and B below, and a step moves it upwards, so that B grows. From the non-polar parent, A's cations are shifted against its anions towards +x, and B's towards −x, and at a 90° wall both towards +z as well. A row is a line of atoms along x.", "in_r²SCAN+rVV10": {"single_domain": {"lattice_Å": {"a": 5.093, "b": 4.888, "c": 5.169}, "tensile_stress_GPa": {"a": -16.6, "b": -15.1, "c": 0.0}, "change_of_polarisation_as_the_wall_passes_by_Berry_phases_µC_per_cm2": 127.5}, "expansion_across_the_wall_pm": 3, "offset_of_A's_cation_lattice_from_B's_along_x_and_y_pm": [-9, 5], "rows_across_the_wall": {"columns": "element, height above the wall (Å), shift along x (Å) from the middle of its four cations in the cubic parent", "rows": ["O -7.0 -0.002", "O -7.0 -0.003", "O -4.5 0.642", "O -4.5 0.654", "O -2.1 0.016", "O -2.1 -0.017", "O 0.4 -0.639", "O 0.4 -0.616", "O 2.8 0.020", "O 2.8 -0.028", "O 5.3 -0.545", "O 5.3 0.094", "O 7.7 0.094", "O 7.7 -0.536"]}, "bonds_and_charges": {"about": "An ion's neighbours are the counter-ions within 1.27 times the mean of its three shortest bonds.", "in_a_domain": {"Hf": {"ions_by_number_of_neighbours": {"7": 2}, "shortest_mean_longest_bond_Å": [2.003, 2.118, 2.189], "least_and_most_Bader_charge": [2.72, 2.72]}, "Zr": {"ions_by_number_of_neighbours": {"7": 2}, "shortest_mean_longest_bond_Å": [2.004, 2.134, 2.205], "least_and_most_Bader_charge": [2.68, 2.68]}, "O": {"least_and_most_Bader_charge": [-1.36, -1.34]}}, "within_2.9_Å_of_the_wall": {"O": {"least_and_most_Bader_charge": [-1.37, -1.34]}, "Hf": {"ions_by_number_of_neighbours": {"7": 2}, "shortest_mean_longest_bond_Å": [1.998, 2.118, 2.188], "least_and_most_Bader_charge": [2.72, 2.72]}, "Zr": {"ions_by_number_of_neighbours": {"7": 2}, "shortest_mean_longest_bond_Å": [2.0, 2.134, 2.204], "least_and_most_Bader_charge": [2.68, 2.68]}}, "the_same_at_the_top_of_the_step": {"Hf": {"ions_by_number_of_neighbours": {"7": 2}, "shortest_mean_longest_bond_Å": [2.021, 2.135, 2.305], "least_and_most_Bader_charge": [2.72, 2.73]}, "Zr": {"ions_by_number_of_neighbours": {"7": 2}, "shortest_mean_longest_bond_Å": [2.004, 2.155, 2.315], "least_and_most_Bader_charge": [2.69, 2.69]}, "O": {"least_and_most_Bader_charge": [-1.38, -1.33]}}}, "step": {"wall's_area_in_the_cell_Å2": 26.3, "images'_energies_meV": [0, 42, 55, 138, 241, 383, 329, 392, 521, 572, 594, 356, 140, 118, 45, 46, -6], "share_of_the_step's_dipole_by_formal_charges": [0.0, -0.12, -0.12, -0.12, 0.14, 0.33, 0.47, 0.52, 0.59, 0.67, 0.72, 0.88, 0.97, 0.85, 0.88, 0.91, 1.0], "furthest_move": "O, by 1.86 Å", "order": "The cell's 2 moving rows go one after another."}}, "in_r²SCAN": {"lattice_Å": {"a": 5.108, "b": 4.899, "c": 5.181}, "tensile_stress_GPa": {"a": -16.1, "b": -15.0, "c": 0.0}, "change_of_polarisation_as_the_wall_passes_by_Berry_phases_µC_per_cm2": 124.7}, "in_PBEsol": {"lattice_Å": {"a": 5.085, "b": 4.883, "c": 5.165}, "tensile_stress_GPa": {"a": -15.9, "b": -14.5, "c": 0.0}, "change_of_polarisation_as_the_wall_passes_by_Berry_phases_µC_per_cm2": 127.9}, "band_edges": {"about": "On the k-mesh, with the potentials lined up in the middles of the domains.", "r²SCAN+rVV10": {"gap_of_a_single_domain_eV": 4.492, "gap_of_the_cell_with_walls_eV": 4.001, "shifts_of_its_valence_and_conduction_edges_eV": [0.42, -0.08]}, "HSE06": {"gap_of_a_single_domain_eV": 5.618, "gap_of_the_cell_with_walls_eV": 5.093, "shifts_of_its_valence_and_conduction_edges_eV": [0.45, -0.08]}}, "structure_in_r²SCAN+rVV10": {"about": "The atoms within 5.5 Å of the plane where the domains were joined, in Å.", "cell": [[5.169, 0.0, 0.0], [0.0, 5.093, 0.0], [-0.001, -0.001, 53.828]], "atoms": ["Hf 0.055 -0.188 -5.077", "Zr 2.639 2.702 -5.069", "O 1.979 1.933 -3.333", "O 4.573 0.622 -3.360", "O 1.989 4.475 -4.169", "O 4.589 3.171 -4.147", "Hf 0.045 2.354 -2.431", "Zr 2.629 0.158 -2.437", "O 1.309 1.193 -1.077", "O 3.912 1.321 -1.076", "O 1.277 3.869 -1.569", "O 3.880 3.737 -1.568", "Hf -0.025 -0.192 -0.215", "Zr 2.561 2.703 -0.208", "O 0.606 0.634 1.492", "O 3.207 1.923 1.517", "O 0.633 3.180 0.730", "O 3.225 4.472 0.699", "Hf -0.054 2.364 2.431", "Zr 2.530 0.149 2.420", "O 1.269 1.344 3.744", "O 3.864 1.172 3.758", "O 1.217 3.848 3.373", "O 3.820 3.766 3.370", "Hf -0.021 -0.160 4.707", "Zr 2.560 2.684 4.714"]}, "notes_on_the_results": {"doubts": ["In r²SCAN+rVV10, 1 of the forms relaxed into a barred structure that lies lower, so this wall is only metastable."]}, "run_times": ["r²SCAN+rVV10 relaxation of the unit cell in our DFT code, with starts or steps proposed by the learned potential PET-MAD, and its Berry phases, 4 runs (12 atoms): 55 to 87 s each on 8 vCPUs (AMD EPYC).", "r²SCAN+rVV10 relaxations and elastic bands of a clean wall in our DFT code, with starts or steps proposed by the learned potential PET-MAD and a rough term for long-range fields, 2 runs (132 atoms): 9,364 to 20,190 s each on 16 vCPUs (AMD EPYC).", "search for a wall's forms by the learned potential PET-MAD, with a rough term for long-range fields, 4 runs (132 atoms): 507 to 942 s each on 16 vCPUs (AMD EPYC, Intel Xeon).", "r²SCAN+rVV10 relaxation of a clean wall in our DFT code, with starts or steps proposed by the learned potential PET-MAD, 14 runs (132 atoms): 202 to 720 s each on 16 vCPUs (AMD EPYC, Intel Xeon).", "PBEsol relaxation of the unit cell in our DFT code, with starts or steps proposed by the learned potential PET-MAD, and its Berry phases, 2 runs (12 atoms): 62 to 88 s each on 8 vCPUs (AMD EPYC).", "PBEsol relaxations and elastic bands of a clean wall in our DFT code, with starts or steps proposed by the learned potential PET-MAD and a rough term for long-range fields (132 atoms): 10,048 s on 16 vCPUs (AMD EPYC).", "search for a wall's paths by the learned potential PET-MAD, with a rough term for long-range fields, 2 runs (132 atoms): 1,174 to 1,315 s each on 16 vCPUs (Intel Xeon).", "r²SCAN+rVV10 elastic band of a clean wall in our DFT code, with starts or steps proposed by the learned potential PET-MAD and a rough term for long-range fields, 6 runs (132 atoms): 3,125 to 13,170 s each on 16 vCPUs (AMD EPYC, Intel Xeon).", "PBEsol relaxation of a clean wall in our DFT code, with starts or steps proposed by the learned potential PET-MAD, 4 runs (132 atoms): 174 to 484 s each on 16 vCPUs (AMD EPYC, AMD EPYC 9755).", "PBEsol elastic band of a clean wall in our DFT code, with starts or steps proposed by the learned potential PET-MAD and a rough term for long-range fields, 2 runs (132 atoms): 3,642 to 4,532 s each on 16 vCPUs (AMD EPYC, AMD EPYC 9755).", "r²SCAN relaxation of the unit cell in our DFT code, with starts or steps proposed by the learned potential PET-MAD, and its Berry phases, 4 runs (12 atoms): 61 to 90 s each on 8 vCPUs (AMD EPYC).", "r²SCAN relaxations and elastic bands of a clean wall in our DFT code, with starts or steps proposed by the learned potential PET-MAD and a rough term for long-range fields, 2 runs (132 atoms): 11,159 to 13,564 s each on 16 vCPUs (AMD EPYC).", "r²SCAN relaxation of a clean wall in our DFT code, with starts or steps proposed by the learned potential PET-MAD, 4 runs (132 atoms): 181 to 486 s each on 16 vCPUs (AMD EPYC, AMD EPYC 9755).", "r²SCAN elastic band of a clean wall in our DFT code, with starts or steps proposed by the learned potential PET-MAD and a rough term for long-range fields, 2 runs (132 atoms): 3,498 to 5,828 s each on 16 vCPUs (AMD EPYC, AMD EPYC 9755).", "r²SCAN+rVV10 single points in our DFT code, with a search for lower electronic states (132 atoms): 1,619 s on 16 vCPUs (AMD EPYC 9755).", "LDA relaxation of the unit cell in our DFT code, with starts or steps proposed by the learned potential PET-MAD, and its Berry phases, 2 runs (12 atoms): 55 to 130 s each on 8 vCPUs (AMD EPYC).", "LDA single points in our DFT code, with a search for lower electronic states (132 atoms): 483 s on 16 vCPUs (AMD EPYC 9755).", "HSE06 relaxation of the unit cell in our DFT code, with starts or steps proposed by the learned potential PET-MAD, 2 runs (12 atoms): 60 to 137 s each on 8 vCPUs (AMD EPYC).", "HSE06 single points in our DFT code, with a search for lower electronic states (132 atoms): 140 s on one H100.", "r²SCAN single points in our DFT code, with a search for lower electronic states (132 atoms): 1,653 s on 16 vCPUs (AMD EPYC 9755).", "PBEsol single points in our DFT code, with a search for lower electronic states (132 atoms): 422 s on 16 vCPUs (AMD EPYC 9755)."]}